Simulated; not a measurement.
{"formula": "Tl3AgTe2", "space_group": "P2_1/c", "property": "Bader charges", "method": {"name": "r²SCAN+rVV10, with Bader's analysis of the density", "program": "our DFT code", "known_error": "In our tests on over 100 crystals, our DFT code's and VASP's mean charges of an element differed by 0.01 e in the median, and by about 0.3 e at most, in perchlorates, where our DFT code's match a calculation with all the electrons."}, "notes": ["Sites are numbered by element in the order of the structure's list, and are given only where an element's atoms differ by 0.05 e or more.", "A Bader charge is not an oxidation state: in a salt it's usually smaller, and in an alloy it also counts how the atoms share the space.", "Our own script averages the atoms' charges, and gives any maximum of the density on a bond between two like atoms of a non-metal or metalloid to those atoms.", "The values leave out spin–orbit coupling.", "The remaining notes are on the crystal's structure and ground state.", "r²SCAN+rVV10 puts Cu's and Ag's filled d levels too high, so such a compound's gap is typically 0.6 to 1.1 eV too narrow, and can close.", "With spin–orbit coupling a gap in r²SCAN+rVV10 is usually too narrow, so it needn't be nearer the real one than the gap without."], "caution": "The crystal's structure or ground state is in some doubt; see the notes after the results.", "values": {"mean_charges_e": {"Tl": 0.39, "Ag": 0.12, "Te": -0.65}, "charges_of_unlike_sites_e": {"Te1": -0.69, "Te2": -0.61}, "mean_basin_volumes_Å3": {"Tl": 29.7, "Ag": 21.3, "Te": 36.6}}, "structure": {"cell": {"a": 11.106, "b": 7.473, "c": 9.857, "beta": 116.29}, "sites": [["Tl", "4e", 0.0872, 0.2126, 0.1676], ["Tl", "4e", 0.2643, 0.0087, 0.5354], ["Tl", "4e", 0.2879, 0.0144, 0.9871], ["Ag", "4e", 0.4046, 0.6661, 0.8235], ["Te", "4e", 0.1251, 0.7316, 0.6897], ["Te", "4e", 0.4629, 0.2295, 0.3547]], "relaxed_in": "r²SCAN+rVV10", "starting_structure": "a measured one from the Crystallography Open Database"}, "ground_state": {"method": "r²SCAN+rVV10", "program": "our DFT code", "energy_above_hull_meV_per_atom": 0, "magnetic_order": "none"}, "notes_on_the_results": {"notes": ["The remaining notes are on the crystal's structure and ground state.", "The ground state's band edges weren't searched for again with spin–orbit coupling, so its gap with that may be too wide."]}, "run_times": {"this_property": ["Our DFT code, r²SCAN+rVV10 single point with Bader charges (24 atoms, 64 k-points): 42 s on 16 vCPUs (AMD EPYC)."]}}